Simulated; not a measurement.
{"defect": "a dangling bond on Si, backed by two Si and one Ge", "passivant": "B in place of the Si", "place": "0.5 Å into the Si₀.₇₅Ge₀.₂₅ from interface 1, the upper (001) face of Si₀.₇₅Ge₀.₂₅ under SiO₂", "stack": "HfO₂/SiO₂ on Si₀.₇₅Ge₀.₂₅(001)", "series": ["one dangling bond's passivants (at H104, a dangling bond on Si, backed by two Si and one Ge) in a stack of HfO₂/SiO₂ on Si₀.₇₅Ge₀.₂₅(001), by the passivant", "B in place of the Si on the dangling bonds in a stack of HfO₂/SiO₂ on Si₀.₇₅Ge₀.₂₅(001)"], "model": "The clean cell has 289 atoms and is 10.9 × 10.9 Å in the plane. It repeats 16 Å of Si₀.₇₅Ge₀.₂₅, 6 Å of amorphous SiO₂, 10 Å of amorphous HfO₂ and 6 Å of amorphous SiO₂, with no vacuum. The cell is a periodic stack of 16 Å of Si₀.₇₅Ge₀.₂₅(001), at Si's r²SCAN lattice in the plane, and 10 Å of amorphous HfO₂, of about 9.5 g/cm³, with 6 Å of amorphous SiO₂ between them on each side. The alloy is ordered, and its outermost plane on each face is all Si. The channel's two faces have 24 Si–O and 4 Si–H bonds, and 2 Si–Si between their own atoms. The film has just enough oxygen to close every shell. The learned potentials NEP89 and PET-MAD melted the film and cooled it over about 160 ps, with restraints that kept the faces' chosen bonds, the layers and a small dipole, and kept it from crystallising. It was chosen from several such quenches for a clean gap and a weak field in the channel, in r²SCAN, as HfO₂/SiO₂ on Si(001), whose elements were then changed. r²SCAN made and undid 12 defects in it, to let it settle, and relaxed its atoms and its period. A real interface has many local structures, and this is only one model.", "method": "Plane-wave PAW DFT in our DFT code, with waves that fade out about a cutoff of 510 eV and end at 561, the one k-point (¼, ¼, ¼) and 0.01 eV of Gaussian smearing. The meta-GGA r²SCAN and the screened hybrid HSE06 each relaxed all the atoms, at a fixed lattice. The learned potential PET-MAD, which knows no charge, relaxed 11 starts of the bare defect and 16 with the passivant, and proposed their forms. Rough neutral single points, and then the relaxed states' orbitals, suggested which charges could be stable with the Fermi level between about -1.6 and 2.5 eV on HSE06's scale below. No charge past ±4 was tried, nor past ±2 in a cell that differs from the clean one only by an O atom or an added H. r²SCAN relaxed the likeliest forms, and any that were built by rule, with the charge +1, 0 or −1 when bare and 0, −1 or −2 with the passivant. HSE06 relaxed the lowest of them, and further starts. Each charge's lowest state was then solved again with a free spin and a search for lower electronic states. A charge counts only if it stays at the defect, and its periodic images are removed by this study's own solution of Komsa and Pasquarello's model for layered dielectrics. The single points are only of the charges that HSE06 holds. So small a cell can't show a shallow level. A layer's band edges are calculated apart, in the same functional on a k-mesh, and lined up by the potential at its inner atoms. They are the bulk material's, and lack a thin layer's confinement, though a monolayer's are those of the lone sheet. A crystal's have r²SCAN's shift from spin–orbit coupling, which nothing else has, and a glass's lie in the tails of its bands. No energy has vibrations or temperature.", "known_errors": "Against 10 measured activation energies of H₂'s reaction with dangling bonds and of the H's loss, with zero-point terms, HSE06 was 0.35 eV off on average (16% of their size). That missed our marks, but beat predicting no change between like cases. The others' mean misses were: HISS 0.36 eV (17%), r²SCAN 0.39 eV (18%). At the Si and Ge of a channel, its barriers counted from H₂ in the gas were on average 0.33 eV too low (21%), and its energies to free an H atom 0.48 eV too high (18%). Some of the measured barriers count from H₂ dissolved in the oxide, which could move that first error by 0.1 eV (6%) either way. Those are all in Si, SiGe, SiC or SiO₂, and no other material's, passivant's or step's energy was checked. r²SCAN's anharmonic X–H stretches were on average 2.6% from 12 measured ones, some of them on free surfaces. That failed our check, as it did no better between like cases than predicting no change. Against 10 measured levels of dangling bonds at Si and SiC under SiO₂, HSE06 was 0.58 eV off on average (28% of the gap). That failed our check, as it did no better between like cases than predicting no change. On Si its +1/0 levels were on average 0.31 eV too low (28%), and its 0/−1 levels 0.13 eV too high (12%). On SiC those of a C adatom over a second-layer C, which may not be the measured centre, were 2.01 eV too high (62%). Against 46 measured levels of main-group defects in bulk crystals, placed in the middle of such stacks' channels, HSE06 gave a value for 43, and was 0.13 eV off on average (7% of the gap). That missed our marks, but beat predicting no change between like cases. Against 24 measured levels of transition metals placed likewise, HSE06 was 0.18 eV off on average (13% of the gap). That passed our check. Against 9 measured levels in insulators, which are less surely assigned, HSE06 gave a value for 7, and was 0.54 eV off on average (8% of the insulator's calculated gap), mostly too low. That missed our marks, but beat predicting no change between like cases. Against 36 measured valence offsets at insulators, HSE06 was 0.73 eV off on average (36% of their size), mostly too low. That missed our marks, but beat predicting no change between like cases. HSE06's isotropic hyperfine couplings were a median of 22% from 9 measured ones. That missed our marks, but beat predicting no change between like cases. This stack's HSE06 barrier for holes from amorphous HfO₂ into amorphous SiO₂, as a mean over its interfaces, is 0.54 eV (53%) under the median of 2 laboratories' measurements. A 4×4 k-mesh moved r²SCAN's formation energies of seven defects by up to 0.03 eV (about 1%) in a stack on Si that is 12 Å wide, and a Si vacancy's by 0.18 eV (about 5%) in one of 11 Å. The search for forms had one round unless the method says two, and it can miss a lower one, above all in a glass. After one round, a harder search put some charge over 0.1 eV lower in r²SCAN in 18 of 70 random defects, by 0.55 eV on average (19% of those formation energies) and up to 1.3. After two, a third round did so in 8 of 50 others, by 0.47 eV on average (23% of those formation energies) and up to 1.0. A state with fewer than two unpaired electrons had our DFT code's light search for lower electronic states, and its standard one lowered none of 180 such states. In 139 defects, VASP's r²SCAN levels on the same structures differed by 0.02 eV on average (0.8% of the first layer's HSE06 gap). In 73 cases drawn at random, a wider search from another seed found a passivated form over 0.1 eV lower in r²SCAN for 21, by up to 3.44 eV (74% of its binding energy). In 69 cases, VASP's r²SCAN binding energy on the same structures differed by 0.03 eV on average (0.5%).", "notes": ["Bare: At a level outside the gap of Si₀.₇₅Ge₀.₂₅, one of the two charges would in time give its carrier to those bands. It stays at the defect here, since this thin cell's gap is wider or its own atoms hold it."], "conventions": "Edges, levels and orbitals count from each functional's own valence edge of Si₀.₇₅Ge₀.₂₅, where that layer comes nearest to the bare defect. A built-in field makes that edge vary with depth, which moves any energy that changes the charge. A binding energy is what it takes to remove the passivant, and a reaction energy is negative where passivation gives energy off. A solid element has its r²SCAN structure, a dense k-mesh, and no spin unless it's Cr, Mn, Fe, Co or Ni. An energy at an edge or at mid-gap has the Fermi level there in Si₀.₇₅Ge₀.₂₅, and each defect in its lowest held charge. Atoms keep their numbers in the clean stack, added ones follow those, and z runs across the layers. Each near atom is at its periodic image nearest the defect, so a bond may cross the cell's edge. An IAO charge is an atom's charge in our DFT code's intrinsic atomic orbitals.", "band_edges_eV": {"HSE06": {"Si₀.₇₅Ge₀.₂₅": {"valence": 0.0, "conduction": 0.91}, "amorphous SiO₂": {"valence": -4.22, "conduction": 3.26}, "amorphous HfO₂": {"valence": -3.46, "conduction": 2.1}}, "HISS": {"Si₀.₇₅Ge₀.₂₅": {"valence": 0.0, "conduction": 1.17}, "amorphous SiO₂": {"valence": -4.73, "conduction": 3.81}, "amorphous HfO₂": {"valence": -3.91, "conduction": 2.45}}, "TASK": {"Si₀.₇₅Ge₀.₂₅": {"valence": 0.0, "conduction": 0.84}, "amorphous SiO₂": {"valence": -3.99, "conduction": 4.51}, "amorphous HfO₂": {"valence": -3.18, "conduction": 2.13}}, "r²SCAN": {"Si₀.₇₅Ge₀.₂₅": {"valence": 0.0, "conduction": 0.57}, "amorphous SiO₂": {"valence": -3.6, "conduction": 2.76}, "amorphous HfO₂": {"valence": -2.92, "conduction": 1.53}}, "G₀W₀ from HSE06, in the bulk crystal, on HSE06's scale, with no like correction to the defect's levels": {"known_error": "G₀W₀'s edges aren't shown to be better than the hybrids'. It has no vertex terms or vibrations, its gap of Si is 1.41 eV, or 26% over the 1.12 measured at room temperature, and a start from r²SCAN made seven crystals' gaps 6 to 15% narrower.", "Si₀.₇₅Ge₀.₂₅": {"valence": -0.55, "conduction": 0.63}}}, "reaction_energy_at_mid-gap_eV": {"exchanging atoms with α-rhombohedral B and Si": {"HSE06": 0.74, "HISS": 0.84, "r²SCAN": 0.75}}, "effect on the gap of Si₀.₇₅Ge₀.₂₅": {"bare, it has a deep level in the gap; with the passivant, it has a deep level in the gap": ["HSE06", "HISS", "TASK", "r²SCAN"]}, "lowest_held_charges_as_the_Fermi_level_rises_through_that_gap": {"bare": {"HSE06": ["0", "−1"], "HISS": ["0", "−1"], "TASK": ["0", "−1"], "r²SCAN": ["0", "−1"]}, "passivated": {"HSE06": ["0", "−1"], "HISS": ["0", "−1"], "TASK": ["0", "−1"], "r²SCAN": ["0", "−1"]}}, "charge_transition_levels_eV": {"bare": {"+1/0": {"HSE06": -0.08, "HISS": -0.05, "TASK": -0.45, "r²SCAN": -0.27}, "0/−1": {"HSE06": 0.57, "HISS": 0.9, "TASK": 0.31, "r²SCAN": 0.34}}, "passivated": {"0/−1": {"HSE06": 0.73, "HISS": 0.95, "TASK": 0.57, "r²SCAN": 0.42}}}, "agreement_of_the_functionals": {"all_give_the_reaction_with_the_elements_one_sign": true}, "bare_at_mid-gap_in_HSE06": [{"charge": "0", "net_spin_moment_mu_B": 1, "atoms": [{"atom": "Si93", "bonds_angstrom": {"Si82": 2.346, "Ge87": 2.401, "Si92": 2.421}, "bond_angles_degrees": [106.7, 109.2, 112.4], "iao_charge": -0.02, "iao_charge_in_the_clean_stack": 0.09}], "largest_move_of_a_host_atom_angstrom": {"within 5 Å": 0.06, "beyond": 0.01}, "hirshfeld_spins": {"Si93": 0.59}, "hyperfine_couplings_MHz": [{"atom": "Si93", "isotope": "Si-29", "isotropic": -286.3, "principal_values": [-421.9, -219.5, -217.4]}, {"atom": "Si92", "isotope": "Si-29", "isotropic": -21.7, "principal_values": [-32.9, -17.0, -15.1]}, {"atom": "Ge79", "isotope": "Ge-73", "isotropic": -24.8, "principal_values": [-27.2, -24.0, -23.1]}, {"atom": "Ge74", "isotope": "Ge-73", "isotropic": -18.1, "principal_values": [-21.0, -16.9, -16.5]}], "localised_orbitals": [{"eV": -0.47, "spin": "up", "filling": 1.0, "share_on_the_near_atoms": 0.48, "largest_shares": {"Si93": 0.22, "Ge79": 0.04, "Si71": 0.04, "Ge87": 0.04}}, {"eV": 0.95, "spin": "down", "filling": 0.0, "share_on_the_near_atoms": 0.72, "largest_shares": {"Si93": 0.4, "Si92": 0.06}}], "included_correction_for_periodic_images_eV": 0.0}], "passivated_in_HSE06": [{"charge": "0", "net_spin_moment_mu_B": 0, "atoms": [{"atom": "B290", "bonds_angstrom": {"Si82": 2.047, "Ge87": 2.09, "Si92": 2.136}, "bond_angles_degrees": [113.7, 118.8, 122.4], "iao_charge": -0.41}], "new_bonds_angstrom": {"Si82–B290": 2.05, "Ge87–B290": 2.09, "Si92–B290": 2.14}, "largest_move_of_a_host_atom_angstrom": {"within 5 Å": 0.24, "beyond": 0.16}, "localised_orbitals": [{"eV": 0.9, "spin": "both", "filling": 0.0, "share_on_the_near_atoms": 0.67, "largest_shares": {"B290": 0.34, "Si71": 0.06}}], "included_correction_for_periodic_images_eV": 0.0, "near_atoms_angstrom": {"B290": [0.0, 0.0, 0.0], "Si82": [-0.63, 1.79, -0.77], "Ge87": [1.95, -0.64, -0.41], "Si92": [-1.59, -1.37, 0.41], "Ge79": [0.64, -2.0, -2.1], "Ge74": [-2.07, 0.76, -2.4], "O103": [-2.33, -1.4, 1.91], "Si84": [-0.74, -3.33, -0.66], "Si83": [-3.32, -0.66, -1.01], "Si68": [-0.64, -0.67, -3.61], "Si90": [-2.28, 3.06, 0.37], "Si78": [3.31, 0.6, -2.03], "Si77": [0.66, 3.33, -2.07], "O98": [-3.42, 2.01, 0.86], "Si96": [3.26, -2.4, 0.78], "O99": [2.1, -3.51, 1.03], "Si69": [2.02, 1.99, -3.45]}}, {"charge": "−1", "net_spin_moment_mu_B": 1, "atoms": [{"atom": "B290", "bonds_angstrom": {"Si82": 2.013, "Si92": 2.052, "Ge87": 2.093}, "bond_angles_degrees": [114.2, 117.3, 119.9], "iao_charge": -0.67}], "new_bonds_angstrom": {"Si82–B290": 2.01, "Ge87–B290": 2.09, "Si92–B290": 2.05}, "largest_move_of_a_host_atom_angstrom": {"within 5 Å": 0.24, "beyond": 0.13}, "hirshfeld_spins": {"B290": 0.43, "Si92": 0.09}, "hyperfine_couplings_MHz": [{"atom": "B290", "isotope": "B-11", "isotropic": 57.1, "principal_values": [29.1, 29.2, 113.1]}, {"atom": "Si71", "isotope": "Si-29", "isotropic": -62.6, "principal_values": [-72.7, -57.7, -57.4]}, {"atom": "Ge79", "isotope": "Ge-73", "isotropic": -48.7, "principal_values": [-50.2, -49.0, -46.9]}, {"atom": "Si92", "isotope": "Si-29", "isotropic": 38.4, "principal_values": [27.9, 41.7, 45.5]}], "localised_orbitals": [{"eV": 0.61, "spin": "up", "filling": 1.0, "share_on_the_near_atoms": 0.74, "largest_shares": {"B290": 0.4}}], "included_correction_for_periodic_images_eV": -0.05}], "charges_tried_and_not_held_with_the_passivant": {"HSE06": {"−2": "an electron lay in the stack's own empty states, wholly or in part"}, "r²SCAN": {"−2": "an electron lay in the stack's own empty states, wholly or in part"}}, "run_times": ["r²SCAN relaxation in our DFT code, 5 runs (288 to 289 atoms): 197 to 394 s each on 16 vCPUs (AMD EPYC).", "search of the defect's forms with the learned potential PET-MAD, 2 runs (288 atoms): 235 to 254 s each on 16 vCPUs (Intel Xeon).", "r²SCAN single point with a search for lower states in our DFT code, 4 runs (288 to 289 atoms): 213 to 533 s each on 32 vCPUs (AMD EPYC).", "r²SCAN rough single points on the proposed forms in our DFT code, 3 runs (288 atoms): 116 to 418 s each on 16 vCPUs (AMD EPYC, Intel Xeon).", "r²SCAN relaxation in our DFT code, 3 runs (288 atoms): 204 to 219 s each on 32 vCPUs (AMD EPYC).", "HSE06 relaxation in our DFT code (289 atoms): 642 s on 32 vCPUs (AMD EPYC).", "HSE06 single point with a search for lower states in our DFT code, 4 runs (288 to 289 atoms): 69 to 87 s each on one H200.", "HSE06 relaxation in our DFT code, 3 runs (288 atoms): 26 to 40 s each on one H200.", "HISS single point with a search for lower states in our DFT code, 3 runs (288 atoms): 90 to 106 s each on one H200.", "HISS single point with a search for lower states in our DFT code, 3 runs (288 to 289 atoms): 89 to 105 s each on one H100.", "TASK single point with a search for lower states in our DFT code, 4 runs (288 to 289 atoms): 205 to 463 s each on 32 vCPUs (AMD EPYC).", "r²SCAN relaxation in our DFT code, 8 runs (288 atoms): 16 to 30 s each on one H100.", "r²SCAN single point with a search for lower states in our DFT code, 2 runs (288 atoms): 27 to 33 s each on one H100.", "HSE06 relaxation in our DFT code, 3 runs (288 atoms): 24 to 58 s each on one H100.", "HSE06 single point with a search for lower states in our DFT code, 3 runs (288 atoms): 73 to 223 s each on one H100.", "TASK single point with a search for lower states in our DFT code, 2 runs (288 atoms): 27 to 44 s each on one H100."]}